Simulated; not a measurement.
{"formula": "Na2Y2HfSe6", "space_group": "C2/m", "property": "relaxed structure and formation energy", "method": {"name": "r²SCAN+rVV10", "program": "dft"}, "notes": ["A learned potential took the relaxation's first steps, and DFT finished it. No distortion of lower symmetry was looked for, except any that an order of spins or orbitals brings, so the crystal may be unstable against one.", "The values with spin–orbit coupling rest on a further run, with no atom moved. All the others leave it out.", "The hull is built from a list of measured and predicted phases of these elements, in the same method. Most of those were relaxed by a learned potential and then loosely by DFT, which in a few left the potential's cell as it was.", "In our tests the cohesive energies of 22 transition metals missed by 0.4 eV per atom on average, and a compound carries its elements' errors in proportion.", "A label such as Se1 counts that element's sites, in the structure's order.", "The formation energy is relative to bcc Na, hcp Y (ferromagnetic in r²SCAN+rVV10, unlike the real metal; the moments lower that metal by about 40 meV per Y atom), hcp Hf and trigonal Se.", "Our list of phases has no other structure of this formula, so none was compared.", "The gap in r²SCAN+rVV10 is typically 20 to 30% too narrow, by our tests.", "With spin–orbit coupling a gap in r²SCAN+rVV10 is usually too narrow, so it needn't be nearer the real one than the gap without."], "values": {"formation_energy_eV_per_atom": -1.847, "energy_above_hull_meV_per_atom": 25, "cohesive_energy_eV_per_atom": 4.92, "band_gap_eV": 1.82, "gap_is_direct": false, "least_direct_gap_eV": 2.3, "density_g_per_cm3": 5.06, "volume_Å3_per_atom": 26.13, "magnetic_order": "none", "formation_energy_with_spin_orbit_eV_per_atom": -1.846, "band_gap_with_spin_orbit_eV": 1.68, "least_direct_gap_with_spin_orbit_eV": 2.27, "dimensions_of_bonding": 3, "is_polar": false, "nearest_neighbours_Å": {"Hf–Se": 2.69, "Y–Se": 2.84, "Na–Se": 2.96}, "neighbours": {"Na": "6 Se (4 at 2.96 and 2 at 3.02 Å) [NaSe₆ octahedron, angles 80 to 97°]", "Y": "6 Se (2 at 2.84 and 4 at 2.85 Å) [YSe₆ octahedron, angles 84 to 93°]", "Hf": "6 Se (2 at 2.69 and 4 at 2.70 Å) [HfSe₆ octahedron]", "Se1": "1 Hf at 2.69 Å, 2 Y at 2.84 Å and 2 Na at 2.96 Å", "Se2": "1 Hf at 2.70 Å, 2 Y at 2.85 Å and 2 Na at 2.96 and 3.02 Å"}, "shortest_distances_of_other_pairs_Å": {"Na–Na": 3.97, "Y–Y": 3.99, "Y–Hf": 3.99}, "lowest_mixture_of_other_formulas": [{"formula": "NaYSe2", "space_group": "R-3m", "share_of_atoms": 0.727, "formation_energy_eV_per_atom": -1.995, "structure_is_from": "the Materials Project"}, {"formula": "HfSe2", "space_group": "P-3m1", "share_of_atoms": 0.273, "formation_energy_eV_per_atom": -1.545, "structure_is_from": "the Materials Project"}], "energy_above_that_mixture_meV_per_atom": 25}, "structure": {"cell": {"a": 6.98, "b": 11.976, "c": 7.27, "beta": 108.93}, "sites": [["Na", "4g", 0, 0.1711, 0], ["Y", "4h", 0, 0.3335, 0.5], ["Hf", "2c", 0, 0, 0.5], ["Se", "4i", 0.2376, 0, 0.2737], ["Se", "8j", 0.236, 0.1579, 0.7282]], "relaxed_in": "r²SCAN+rVV10", "before_relaxation": {"source": "a calculated one from the Alexandria database", "space_group": "C2/m", "cell": {"a": 7.035, "b": 12.055, "c": 7.476, "beta": 108.43}, "sites": [["Na", "4g", 0, 0.1702, 0], ["Y", "4h", 0, 0.3333, 0.5], ["Hf", "2c", 0, 0, 0.5], ["Se", "4i", 0.2387, 0, 0.279], ["Se", "8j", 0.2333, 0.158, 0.7228]]}}, "notes_on_the_results": {"notes": ["Through its 6 Se, Na shares edges with 3 Na, 4 Y and 2 Hf, and corners with 4 Y and 2 Hf. Through its 6 Se, Y shares edges with 4 Na, 3 Y and 3 Hf, and corners with 4 Na. Through its 6 Se, Hf shares edges with 4 Na and 6 Y, and corners with 4 Na.", "No moments survive from a start with parallel spins.", "The band gap is indirect, from Γ to the zone-boundary point k = (0, 1, 0). The least direct gap lies at a point near k = (0, 0.86, 0). Here k is in the reciprocal axes of the conventional cell."], "on_the_method": {"known_error": "On compounds with a large volume per atom in our tests, it missed measured formation enthalpies by 0.06 eV per atom and volumes by 1.7% on average. Its competing phases and elements may have used any of our builds. Put on one zero, their energies agreed within 0.13 meV per atom in nine of ten, but about one magnetic run in fifty ended in another state."}}, "run_times": {"relaxation_and_ground_state": ["The learned potential PET-MAD, first guess at the structure, which DFT may not use (11 atoms): 10 s on 4 vCPUs (AMD EPYC).", "r²SCAN+rVV10 single point, 2 runs (11 atoms): 19 s (3×3×3 k-mesh) and 24 s (32 k-points, spin-polarised) on 4 vCPUs (Intel Xeon).", "r²SCAN+rVV10 single point (11 atoms, 160 k-points): 9 s on 16 vCPUs (Intel Xeon).", "r²SCAN+rVV10 relaxation (11 atoms, 32 k-points, 6 steps): 15 s on 16 vCPUs (Intel Xeon).", "r²SCAN+rVV10 single point with band energies (11 atoms, 32 k-points, bands at 83 k-points): 12 s on 16 vCPUs (Intel Xeon).", "r²SCAN+rVV10 single point with band energies, 2 runs (11 atoms, 32 k-points): 32 s (bands at 15 k-points) and 51 s (bands at 35 k-points) on 4 vCPUs (Intel Xeon).", "r²SCAN+rVV10+SOC single point with band energies, 2 runs (11 atoms, 3×3×3 k-mesh): 14 s (bands at 11 k-points) and 16 s (with a search for the band edges over many further k-points) on 16 vCPUs (Intel Xeon).", "Together these used 27 vCPU-minutes."]}}